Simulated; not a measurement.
{"formula": "Li10B14O25Cl2", "space_group": "F23", "property": "band gap", "method": {"name": "HSE06, without phonons or spin–orbit coupling, but for the values that name the coupling", "program": "dft"}, "values": {"band_gap_eV": 8.3, "gap_type": "direct", "valence_top_at": "Γ", "conduction_bottom_at": "Γ", "least_direct_gap_eV": 8.3, "band_gap_with_spin_orbit_eV": 8.3}, "structure": {"cell": {"a": 12.093}, "sites": [["Li", "16e", 0.1153, 0.1153, 0.1153], ["Li", "24f", 0.2929, 0, 0], ["B", "16e", 0.3309, 0.3309, 0.3309], ["B", "16e", 0.8507, 0.8507, 0.8507], ["B", "24g", 0.5007, 0.25, 0.25], ["O", "4c", 0.25, 0.25, 0.25], ["O", "48h", 0.0677, 0.1507, 0.7719], ["O", "48h", 0.0702, 0.2316, 0.3477], ["Cl", "4a", 0, 0, 0], ["Cl", "4b", 0.5, 0.5, 0.5]], "relaxed_in": "r²SCAN", "starting_structure": "a calculated one from the Materials Project"}, "ground_state": {"method": "r²SCAN", "program": "dft", "energy_above_hull_meV_per_atom": 0, "band_gap_eV": 7.06, "magnetic_order": "none"}, "notes_on_the_results": {"notes": ["Spin–orbit coupling doesn't change the gap in r²SCAN on this structure, and so is taken not to change HSE06's."], "on_the_method": {"known_error": "In our tests on 19 crystals other than halides to which it gave over 6 eV, HSE06 missed the measured gap, mostly an edge of absorption, by 0.65 eV on average, and was usually too narrow."}}, "run_times": {"this_property": ["HSE06 single point with band energies (51 atoms, 16 k-points, bands at 2 k-points): 61 s on 16 vCPUs (AMD EPYC).", "r²SCAN+SOC single point with band energies (51 atoms, 3×3×3 k-mesh, with a search for the band edges over many further k-points): 72 s on 16 vCPUs (AMD EPYC).", "Together these used 35 vCPU-minutes.", "Of these, the runs added for a study of the band edges with spin–orbit coupling (methods run: r²SCAN+SOC) used 19 vCPU-minutes.", "A calculation may also rest on runs that weren't added for it."]}}